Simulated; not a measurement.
{"formula": "C17H15ClO2S", "space_group": "P-1", "property": "relaxed structure and formation energy", "method": {"name": "r²SCAN+rVV10", "program": "dft", "known_error": "On molecular and organic crystals with hydrogen in our tests, none with a Hubbard U, it put 14 formation energies 0.1 eV per atom below their measured enthalpies, and made volumes 5% too small, on average. Its competing phases and elements may have used any of our builds. Put on one zero, their energies agreed within 0.13 meV per atom in nine of ten, but about one magnetic run in fifty ended in another state."}, "notes": ["The hull is built from a list of measured and predicted phases of these elements, in the same method. Most of those were relaxed by a learned potential and then loosely by DFT, which in a few left the potential's cell as it was.", "The formation energy leaves out zero-point energy, which matters with so much hydrogen.", "The cohesive energy is relative to free atoms, and not to free molecules.", "An organic compound can lie far above the hull and still keep, since its bonds change only over high barriers.", "The groups are judged by their atoms' distances, and leave out bonds to metals.", "A label such as C1 counts that element's sites, in the structure's order.", "The formation energy is relative to graphite, H₂ molecules, O₂ molecules, orthorhombic S₈ and Cl₂ molecules.", "Our list of phases has no other structure of this formula, so none was compared.", "In a crystal of molecules, the gap in r²SCAN+rVV10 was typically 35 to 45% narrower than by G₀W₀ in our tests."], "structure": {"cell": {"a": 5.973, "b": 9.916, "c": 12.549, "alpha": 83.95, "beta": 80.02, "gamma": 84.72}, "sites": [["C", "2i", -0.0094, 0.2756, 0.495], ["C", "2i", 0.0026, 0.0591, 0.2819], ["C", "2i", 0.0412, 0.817, 0.5752], ["C", "2i", 0.038, 0.6468, 0.0718], ["C", "2i", 0.0489, 0.1317, 0.0696], ["C", "2i", 0.1013, 0.1632, 0.3263], ["C", "2i", 0.1707, 0.7059, 0.4014], ["C", "2i", 0.1749, 0.815, 0.9303], ["C", "2i", 0.1857, 0.977, 0.6458], ["C", "2i", 0.1842, 0.2968, 0.925], ["C", "2i", 0.1836, 0.3485, 0.4612], ["C", "2i", 0.2189, 0.7019, 1.0005], ["C", "2i", 0.2281, 0.1845, 0.9968], ["C", "2i", 0.2923, 0.2376, 0.2952], ["C", "2i", 0.3349, 0.3304, 0.3638], ["C", "2i", 0.3555, 0.0752, 0.646], ["C", "2i", 0.4601, 0.5884, 0.6685], ["H", "2i", 0.1141, 0.6315, 0.3558], ["H", "2i", 0.1882, 0.8017, 0.3501], ["H", "2i", 0.2181, 0.4217, 0.5138], ["H", "2i", 0.3138, 0.8629, 0.8765], ["H", "2i", 0.3217, 0.3394, 0.867], ["H", "2i", 0.2978, 0.142, 0.7106], ["H", "2i", 0.3418, 0.6711, 0.4177], ["H", "2i", 0.322, 0.6442, 0.7186], ["H", "2i", 0.3913, 0.6571, 1.0006], ["H", "2i", 0.3992, 0.1365, 0.9938], ["H", "2i", 0.3854, 0.135, 0.5675], ["H", "2i", 0.4058, 0.2236, 0.2194], ["H", "2i", 0.3954, 0.5623, 0.5977], ["H", "2i", 0.5178, 0.0227, 0.6607], ["H", "2i", 0.5016, 0.4932, 0.716], ["O", "2i", 0.2162, 0.9017, 0.5585], ["O", "2i", 0.3582, 0.9615, 0.1502], ["S", "2i", 0.1045, 0.984, 0.1604], ["Cl", "2i", 0.0949, 0.5054, 0.1599]], "relaxed_in": "r²SCAN+rVV10", "before_relaxation": {"source": "a measured one from the Crystallography Open Database", "space_group": "P-1", "cell": {"a": 6.079, "b": 10.223, "c": 12.514, "alpha": 84.47, "beta": 80.12, "gamma": 85.99}, "sites": [["C", "2i", 0.0022, 0.2732, 0.4959], ["C", "2i", 0.0081, 0.0651, 0.2806], ["C", "2i", 0.0302, 0.8161, 0.5752], ["C", "2i", 0.0339, 0.6518, 0.0726], ["C", "2i", 0.0513, 0.135, 0.0678], ["C", "2i", 0.1078, 0.1663, 0.3258], ["C", "2i", 0.1554, 0.7116, 0.3988], ["C", "2i", 0.1671, 0.8135, 0.9297], ["C", "2i", 0.1769, 0.9705, 0.6473], ["C", "2i", 0.1828, 0.2937, 0.9217], ["C", "2i", 0.1908, 0.3457, 0.4616], ["C", "2i", 0.2104, 0.7049, 0.9996], ["C", "2i", 0.2261, 0.1855, 0.9926], ["C", "2i", 0.2949, 0.241, 0.2939], ["C", "2i", 0.3375, 0.3308, 0.3629], ["C", "2i", 0.3487, 0.0656, 0.6482], ["C", "2i", 0.4593, 0.5882, 0.6694], ["H", "2i", 0.1078, 0.6432, 0.3619], ["H", "2i", 0.1553, 0.7929, 0.3535], ["H", "2i", 0.2217, 0.4072, 0.5063], ["H", "2i", 0.2835, 0.8518, 0.8814], ["H", "2i", 0.298, 0.3292, 0.871], ["H", "2i", 0.2992, 0.1222, 0.7056], ["H", "2i", 0.3037, 0.6888, 0.4137], ["H", "2i", 0.3456, 0.6359, 0.7157], ["H", "2i", 0.3551, 0.668, 0.9976], ["H", "2i", 0.3703, 0.1474, 0.9896], ["H", "2i", 0.3723, 0.1177, 0.5795], ["H", "2i", 0.3888, 0.2307, 0.2279], ["H", "2i", 0.4033, 0.5707, 0.6052], ["H", "2i", 0.4862, 0.0189, 0.66], ["H", "2i", 0.4997, 0.5065, 0.7076], ["O", "2i", 0.2056, 0.8992, 0.5582], ["O", "2i", 0.3544, 0.9726, 0.1467], ["S", "2i", 0.1056, 0.9929, 0.1583], ["Cl", "2i", 0.09, 0.514, 0.1592]]}}, "values": {"formation_energy_eV_per_atom": -0.108, "energy_above_hull_meV_per_atom": 207, "cohesive_energy_eV_per_atom": 5.0, "band_gap_eV": 3.43, "gap_is_direct": false, "least_direct_gap_eV": 3.54, "density_g_per_cm3": 1.46, "volume_Å3_per_atom": 10.08, "magnetic_order": "none", "covalent_groups_of_non_metals_per_formula_unit": {"C17H15ClO2S": 1}, "dimensions_of_bonding": 0, "is_polar": false, "nearest_neighbours_Å": {"C–H": 1.08, "C–C": 1.37, "C–O": 1.37, "O–S": 1.5, "C–Cl": 1.74}, "neighbours": {"C1, C6 and C15": "3 C at 1.38 to 1.50 Å", "C2 and C5": "2 C at 1.37 to 1.44 Å (108 to 122° apart) and 1 S at 1.76 to 1.80 Å", "C3 and C9": "1 O at 1.37 to 1.38 Å and 2 C at 1.37 to 1.47 Å", "C4": "2 C at 1.39 Å (122° apart) and 1 Cl at 1.74 Å", "C7, C16 and C17": "3 H at 1.09 Å and 1 C at 1.47 to 1.50 Å", "C8, C10, C11, C12, C13 and C14": "1 H at 1.08 to 1.09 Å and 2 C at 1.39 to 1.41 Å (C–C–C 119 to 123°)", "H1, H2, H3, H4, H5, H6, H7, H8, H9, H10, H11, H12, H13, H14 and H15": "1 C at 1.08 to 1.09 Å", "O1": "2 C at 1.37 and 1.38 Å (107° apart)", "O2": "1 S at 1.50 Å", "S": "1 O at 1.50 Å and 2 C at 1.76 and 1.80 Å", "Cl": "1 C at 1.74 Å"}, "lowest_mixture_of_other_formulas": [{"formula": "C", "share_of_atoms": 0.403}, {"formula": "CH4", "space_group": "I-43m", "share_of_atoms": 0.347, "formation_energy_eV_per_atom": -0.258, "structure_is_from": "the Materials Project"}, {"formula": "(H3O)Cl·2H2O", "space_group": "Cc", "share_of_atoms": 0.153, "formation_energy_eV_per_atom": -1.036, "structure_is_from": "the Materials Project"}, {"formula": "(H3O)Cl", "space_group": "R3m", "share_of_atoms": 0.069, "formation_energy_eV_per_atom": -0.969, "structure_is_from": "the Materials Project"}, {"formula": "S", "share_of_atoms": 0.028}], "energy_above_that_mixture_meV_per_atom": 207}, "measured": ["Measured at 173 K: a = 6.079 Å, b = 10.223 Å, c = 12.514 Å, α = 84.47°, β = 80.12° and γ = 85.99° (source paper unknown; COD 2227829). The relaxed volume is 4.7% smaller. In the measured cell, the relaxed fractional coordinates put every atom but H within 0.12 Å of its measured place, and every H within 0.30 Å. A measured place of H is often rough, above all where it was found with X-rays, which hardly see H and put it too near the atom that it is bonded to."], "notes_on_the_results": {"notes": ["DFT reaches this structure both by itself and after a learned potential has taken the relaxation's first steps. No distortion of lower symmetry was looked for, except any that an order of spins or orbitals brings, so the crystal may be unstable against one.", "The strongest bonds, judged by their lengths, form separate C₁₇H₁₅O₂SCl groups, and the shortest contact between those is H–H at 2.06 Å. Between atoms other than H it is C–O at 3.15 Å.", "No moments survive from a start with parallel spins.", "The band gap is indirect, from the zone-boundary point k = (0, 0.5, 0.5) to the zone-boundary point k = (0.5, 0, 0). The least direct gap lies at a point near k = (0.5, 0.23, 0.22). Here k is in the reciprocal axes of the conventional cell."]}, "run_times": {"relaxation_and_ground_state": ["The learned potential PET-MAD, first guess at the structure, which DFT may not use (72 atoms): 63 s on 4 vCPUs (AMD EPYC).", "r²SCAN+rVV10 single point, 2 runs (72 atoms, 16 k-points, spin-polarised): 13 to 18 s each on 16 vCPUs (AMD EPYC).", "r²SCAN+rVV10 relaxation, 3 runs (72 atoms): from 33 s (63 k-points, 2 steps) to 70 s (12 k-points, 13 steps) on 16 vCPUs, summing to 2.3 min.", "r²SCAN+rVV10 single point with band energies, 3 runs (72 atoms, 16 k-points): from 19 s (bands at 59 k-points) to 23 s (bands at 87 k-points) on 16 vCPUs, summing to 61 s.", "Together these used 65 vCPU-minutes."]}}